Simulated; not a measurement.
{"title": "Co-reactant's ligand exchange, on α-cristobalite SiO₂(101) with 4.9 single silanols per nm²: first RuCp₂ binds at O–H and loses Cp as CpH; and in this step N₂H₄ replaces the grafted group's Cp with NHNH₂, releasing CpH", "sort": "co-reactant's ligand exchange", "process": "Steps of this sort occur in a co-reactant's half-cycle of atomic layer deposition. These molecules and this surface are one of many combinations that were calculated for comparison, and need not be a working process.", "equation": "O–Ru(C₅H₅)* + N₂H₄ → O–Ru(NHNH₂)* + CpH", "notation": "A star marks what is bound to the surface. The atoms before a grafted atom count the surface's hydrogens that its ligands have taken, and it may be bonded to more. Cp is cyclopentadienyl.", "surface": "α-cristobalite SiO₂(101) with 4.9 single silanols per nm², carrying the product of O–H* + RuCp₂ → O–Ru(C₅H₅)* + CpH. Its Ru atom is bonded to one O and one OH of the face's own", "molecules": ["RuCp₂, bis(cyclopentadienyl)ruthenium", "N₂H₄, hydrazine", "CpH, cyclopentadiene"], "series": [{"series": "on α-cristobalite SiO₂(101) with 4.9 single silanols per nm²: first M(C₅H₅)₂ binds at O–H and loses Cp as CpH; and in this step N₂H₄ replaces the grafted group's Cp with NHNH₂, releasing CpH", "what_changes": "the central atom M", "here": "Ru"}, {"series": "on α-cristobalite SiO₂(101) with 4.9 single silanols per nm²: first RuCp₂ binds at O–H and loses Cp as CpH; and in this step HY replaces the grafted group's Cp with Y, releasing CpH", "what_changes": "the molecule HY", "here": "N₂H₄"}], "method": {"slab": "The slab was cut from the bulk crystal, with two sheets of tetrahedra. Its lowest layers are held at the bulk's places, and their cut bonds are capped with H. Its top was annealed with the learned potential PET-MAD-S 1.6, and r²SCAN+rVV10 then chose among several forms. The cell has r²SCAN+rVV10's own lattice constants. For this record DFT relaxed all but the 40 held atoms of the slab's 122 (RuSi₃₂C₅H₂₀O₆₄), in a periodic cell of 12.86 by 12.86 Å at 99° (1.63 nm²) that is 25 Å high.", "dft": "Plane-wave PAW DFT in our DFT code, with a cutoff of 540 eV (around which the plane waves fade out), the Γ point alone, Gaussian smearing of 0.01 eV and a dipole correction. Each gas is one molecule in a box, at the same cutoff. Structures were converged on r²SCAN+rVV10's own forces, to 0.03 eV/Å unless a doubt says otherwise, by our optimiser, in which a learned potential only chooses the next point. Each energy is then a single point with a search for lower electronic states, magnetic ones included. The values in HSE06-D3(BJ), rev-vdW-DF2, RPBE and ωB97M-V are such single points on r²SCAN+rVV10's structures, and not those methods' own minima or saddles. RPBE has no dispersion term, so can put a state that dispersion binds, as it does a large adsorbed molecule, far too high.", "search": "Paths were searched with the potential PET-MAD (PET-MAD-S 1.6, learned from r²SCAN without spin), with D3(BJ) added. From 6 choices of reacting atoms it relaxed 229 poses with the bonds half made, tried to climb from 29 of them to saddles, and drove the bonds from 20 other starts, and found 24 paths, repeats included. The choices were of these sorts: at the grafted Ru, with the molecule's hydrogen going straight to the C₅H₅; at the grafted Ru, with the molecule's proton passed on by an OH bonded to one Si; at the grafted Ru, with the molecule's proton passed on by an OH bonded to one Ru and one Si. A second learned potential made 141 further searches for saddles and relaxed 200 poses of the adsorbed gas. 7 of the lowest paths were then tried in DFT. The record gives one that runs downhill from the gas if there is one, and otherwise the lowest, preferring those without side reactions. Each saddle has a negative curvature in DFT, and was followed down on both sides. A lower path, or another reaction altogether, may exist. Any barrier between the gas and the path's start wasn't searched for in DFT.", "clusters": "A value “on a cluster” is the slab's in ωB97M-V, plus the named method's less ωB97M-V's on C5H14N2O2RuSi, which is cut from each structure around the reacting atoms, with H on its 4 cut bonds. A gas is its own cluster. Those runs are our DFT code's, all-electron and scalar-relativistic, with the functionals in x2c-TZVPPall with added diffuse functions, and with no counterpoise correction. CCSD(T) is on restricted Hartree–Fock orbitals, with a frozen core and frozen natural orbitals, in x2c-TZVPPall, and MP2 adds the step to x2c-QZVPPall with diffuse functions, without extrapolating. Whatever the cluster leaves out, such as most of a molecule's binding by dispersion, stays the hybrid's. As a test of the cut, the change from r²SCAN+rVV10 to ωB97M-V in the barrier differs by 0.05 eV between cluster and slab, or 4% of that value.", "zero_point_terms": "They are harmonic, from the vibrations of 17 atoms at and around the reacting bonds, with all the others held. Each is for r²SCAN+rVV10's own states, and needn't suit a method whose value is between others.", "warnings": "The optimiser's points go through the program's interface for dynamics, which can warn of a trajectory's energy whenever the search jumps to an unrelated structure. A real change of electronic state at a given structure shows against its single point, and is then listed as a doubt."}, "known_errors": ["This sort of step missed our check against measurements. Against 4 measured apparent activation energies, of silanes with silica's OH and of water with Al–CH₃, with zero-point terms added, r²SCAN+rVV10 was off by 0.27 eV on average (31% of their mean size), and too low in 2. On the same structures the error was 0.26 eV (30%) in HSE06-D3(BJ), 0.28 eV (33%) in rev-vdW-DF2, 0.48 eV (56%) in RPBE. Of 5 differences over 0.3 eV between those cases, r²SCAN+rVV10 had the right sign in 3, and was off by 0.45 eV (55%) on average. One reference was measured in supercritical CO₂, and one is our slope through two measured rates. No barrier of a metal precursor, or on a nitride, was checked. As a rough test of energies, one molecule's ligand exchanges in r²SCAN+rVV10 released this share of a whole cycle's measured heat, which includes the film's condensation: 72% for Al₂O₃.", "In 97 random steps of this kind, searched with one potential, a second search with twice the tries found a path more than 0.1 eV lower, or one with no barrier, in 16, where barriers averaged 0.9 eV. Three slower ones hadn't ended, and neither search can find a mechanism that wasn't among its routes.", "On our structures, mostly of non-metals, VASP's single points repeated 133 of r²SCAN+rVV10's barriers to 0.008 eV on average (1% of their mean size), and 159 reaction energies to 0.012 eV (1%). A finer k-mesh moved such values by under 0.01 eV on average (under 1%), and by 0.17 eV at most.", "Energies are electronic ones, extrapolated to no smearing, with no zero-point, thermal or entropy terms and no spin–orbit coupling. They hold for this slab and coverage, and the slab's size wasn't varied for this case."], "doubts": ["Some of these results are doubtful; see the notes after them."], "reacting_bonds": {"site_and_mechanism": "at the grafted Ru, with the molecule's hydrogen going straight to the C₅H₅", "bonds_to_form": ["H125–C114", "Ru112–N123"], "bonds_to_break": ["N123–H125"], "bonds_free_to_break_or_stay": ["Ru112–C113", "Ru112–C114", "Ru112–C115", "Ru112–C116", "Ru112–C117"]}, "outcome": "Two saddles were found on the path. The path's largest rise is from the adsorbed complex to the products apart.", "values": [{"quantity": "barrier", "definition": "The energy of saddle 1 less that of the adsorbed complex. It's the path's largest rise from a minimum to a later saddle. The path itself starts 0.33 eV above the latter, and no barrier between those two was calculated. In ωB97M-V, another of the path's saddles or minima gives a larger value, which is the one given.", "eV": {"r²SCAN+rVV10": 1.29, "CCSD(T) on a cluster": 1.54, "HSE06-D3(BJ)": 1.52, "rev-vdW-DF2": 1.16, "RPBE": 1.16, "ωB97M-V": 1.78}, "agreement": "The slab's 4 methods with dispersion span 0.62 eV, or 48% of r²SCAN+rVV10's value.", "zero_point_term_to_add_eV": {"r²SCAN+rVV10": -0.18}}, {"quantity": "saddle's energy from the gas", "definition": "The energy of saddle 1 less that of the reactants apart. It's negative where the saddle lies below the gas's level. In ωB97M-V, another of the path's saddles or minima gives a larger value, which is the one given.", "eV": {"r²SCAN+rVV10": -0.31, "CCSD(T) on a cluster": null, "HSE06-D3(BJ)": -0.04, "rev-vdW-DF2": -0.41, "RPBE": 0.21, "ωB97M-V": 0.29}, "agreement": "The slab's 4 methods with dispersion disagree on the sign, and span 0.70 eV, or 226% of r²SCAN+rVV10's value. RPBE, without dispersion, has the opposite sign to r²SCAN+rVV10.", "zero_point_term_to_add_eV": {"r²SCAN+rVV10": -0.06}}, {"quantity": "reverse barrier", "definition": "The energy of saddle 1 less that of intermediate 2. It's the largest such rise on the way back from the path's end.", "eV": {"r²SCAN+rVV10": 0.64, "CCSD(T) on a cluster": 0.59, "HSE06-D3(BJ)": 0.52, "rev-vdW-DF2": 0.64, "RPBE": 0.63, "ωB97M-V": 0.48}, "agreement": "The slab's 4 methods with dispersion span 0.16 eV, or 25% of r²SCAN+rVV10's value.", "zero_point_term_to_add_eV": {"r²SCAN+rVV10": -0.03}}, {"quantity": "largest rise", "definition": "Each method's own largest rise from one state to a later one, between the reactants and the products, among the states that it calculated. In r²SCAN+rVV10 it's from the adsorbed complex to the products apart.", "eV": {"r²SCAN+rVV10": 4.01, "CCSD(T) on a cluster": null, "HSE06-D3(BJ)": 4.01, "rev-vdW-DF2": 4.04, "RPBE": 3.01, "ωB97M-V": 4.27}, "agreement": "The slab's 4 methods with dispersion span 0.26 eV, or 6% of r²SCAN+rVV10's value.", "zero_point_term_to_add_eV": {"r²SCAN+rVV10": -0.18}}, {"quantity": "adsorption energy", "definition": "The energy of the adsorbed complex less that of the reactants apart. It's negative where the gas binds, before it reacts. Only places near the reacting sites were searched.", "eV": {"r²SCAN+rVV10": -1.6, "CCSD(T) on a cluster": null, "HSE06-D3(BJ)": -1.56, "rev-vdW-DF2": -1.57, "RPBE": -0.96, "ωB97M-V": -1.48}, "agreement": "The slab's 4 methods with dispersion agree on the sign, and span 0.12 eV, or 8% of r²SCAN+rVV10's value. RPBE, without dispersion, has the same sign as r²SCAN+rVV10.", "zero_point_term_to_add_eV": {"r²SCAN+rVV10": 0.12}}, {"quantity": "reaction energy", "definition": "The energy of the products apart less that of the reactants apart. It's negative where the step releases energy. The surface after was relaxed from this path's end, and may not be in its lowest form.", "eV": {"r²SCAN+rVV10": 2.41, "CCSD(T) on a cluster": null, "HSE06-D3(BJ)": 2.45, "rev-vdW-DF2": 2.48, "RPBE": 2.06, "ωB97M-V": 2.79}, "agreement": "The slab's 4 methods with dispersion agree on the sign, and span 0.38 eV, or 16% of r²SCAN+rVV10's value. RPBE, without dispersion, has the same sign as r²SCAN+rVV10.", "zero_point_term_to_add_eV": {"r²SCAN+rVV10": -0.06}}, {"quantity": "reaction energy to the lowest product found", "definition": "The same equation's energy, to the lowest product of a separate search over sites and conformers, which a learned potential proposed and DFT relaxed. No path to that product was calculated. This case's series take this value. Its route or site, before it relaxed: at the grafted Ru, with the molecule's proton passed on by an OH bonded to one Si. In it O97 is bonded to H125 and Si73; Ru112 is bonded to N124, N123, O98 and O104; N123 is bonded to H126, N124 and Ru112; H125 is bonded to O97.", "eV": {"r²SCAN+rVV10": 1.66, "HSE06-D3(BJ)": 1.61, "rev-vdW-DF2": 1.91, "RPBE": 1.72, "ωB97M-V": 1.74}, "agreement": "The slab's 4 methods with dispersion agree on the sign, and span 0.30 eV, or 18% of r²SCAN+rVV10's value. RPBE, without dispersion, has the same sign as r²SCAN+rVV10."}, {"quantity": "reaction energy before anything leaves", "definition": "The energy of the path's end less that of the reactants apart.", "eV": {"r²SCAN+rVV10": -0.44, "CCSD(T) on a cluster": null, "HSE06-D3(BJ)": -0.06, "rev-vdW-DF2": -0.53, "RPBE": -0.01, "ωB97M-V": 0.34}, "agreement": "The slab's 4 methods with dispersion disagree on the sign, and span 0.87 eV, or 198% of r²SCAN+rVV10's value.", "zero_point_term_to_add_eV": {"r²SCAN+rVV10": 0.02}}, {"quantity": "desorption energy of what leaves", "definition": "The energy of the products apart less that of the path's end. It includes the surface's relaxation afterwards, and no barrier to it was searched for.", "eV": {"r²SCAN+rVV10": 2.85, "CCSD(T) on a cluster": null, "HSE06-D3(BJ)": 2.51, "rev-vdW-DF2": 3.01, "RPBE": 2.06, "ωB97M-V": 2.45}, "agreement": "The slab's 4 methods with dispersion agree on the sign, and span 0.56 eV, or 20% of r²SCAN+rVV10's value. RPBE, without dispersion, has the same sign as r²SCAN+rVV10.", "zero_point_term_to_add_eV": {"r²SCAN+rVV10": -0.08}}], "rate_constants": {"about": "log₁₀ of rates in s⁻¹ over one saddle at one site, by harmonic transition-state theory. Each takes its method's energies, and r²SCAN+rVV10's quantum vibrations of the atoms that the zero-point terms cover, with those under 50 cm⁻¹ raised to that. The spread is that of the methods with dispersion. It isn't the whole error, since tunnelling, other paths, anharmonic motion and the other atoms' entropy are left out. None is given where a barrier is too low for the theory, or from a molecule that the method binds by under 3kT. They haven't been checked against measurements, and aren't rates of growth or etching.", "tables": [{"of": "From the gas over saddle 1. It's for a free site and an ideal gas at 1 Torr, and holds while adsorbed molecules mostly desorb again. None is given where they would mostly fill the site. In ωB97M-V another saddle or minimum gives a larger rise, so there the step is probably slower. The products lie above this saddle, so the whole step can be far slower.", "rates": [{"celsius": 300, "log10_per_second": {"r²SCAN+rVV10": null, "HSE06-D3(BJ)": null, "rev-vdW-DF2": null, "RPBE": -0.1, "ωB97M-V": -0.1}}, {"celsius": 400, "log10_per_second": {"r²SCAN+rVV10": 4.0, "HSE06-D3(BJ)": 2.0, "rev-vdW-DF2": 4.7, "RPBE": 0.1, "ωB97M-V": 0.2}, "spread_in_decades": 4.5}]}, {"of": "From the adsorbed complex over saddle 1. The molecule can desorb instead, so this doesn't rank gases by how readily they react. In ωB97M-V another saddle or minimum gives a larger rise, so there the step is probably slower. The products lie above this saddle, so the whole step can be far slower.", "rates": [{"celsius": 100, "log10_per_second": {"r²SCAN+rVV10": -2.0, "CCSD(T) on a cluster": null, "HSE06-D3(BJ)": -5.1, "rev-vdW-DF2": -0.2, "RPBE": -0.3, "ωB97M-V": -7.4}}, {"celsius": 200, "log10_per_second": {"r²SCAN+rVV10": 1.3, "CCSD(T) on a cluster": null, "HSE06-D3(BJ)": -1.1, "rev-vdW-DF2": 2.7, "RPBE": 2.6, "ωB97M-V": -3.0}}, {"celsius": 300, "log10_per_second": {"r²SCAN+rVV10": 3.4, "CCSD(T) on a cluster": null, "HSE06-D3(BJ)": 1.4, "rev-vdW-DF2": 4.6, "RPBE": 4.5, "ωB97M-V": -0.1}}, {"celsius": 400, "log10_per_second": {"r²SCAN+rVV10": 4.9, "CCSD(T) on a cluster": null, "HSE06-D3(BJ)": 3.2, "rev-vdW-DF2": 5.9, "RPBE": 5.9, "ωB97M-V": 2.0}}]}, {"of": "Backwards from intermediate 2 over saddle 1. The molecule can desorb instead, so this doesn't rank gases by how readily they react.", "rates": [{"celsius": 100, "log10_per_second": {"r²SCAN+rVV10": 4.6, "CCSD(T) on a cluster": null, "HSE06-D3(BJ)": 6.3, "rev-vdW-DF2": 4.7, "RPBE": 4.7, "ωB97M-V": 6.9}}, {"celsius": 200, "log10_per_second": {"r²SCAN+rVV10": 6.4, "CCSD(T) on a cluster": null, "HSE06-D3(BJ)": 7.7, "rev-vdW-DF2": 6.4, "RPBE": 6.5, "ωB97M-V": 8.2}}, {"celsius": 300, "log10_per_second": {"r²SCAN+rVV10": 7.6, "CCSD(T) on a cluster": null, "HSE06-D3(BJ)": 8.7, "rev-vdW-DF2": 7.6, "RPBE": 7.6, "ωB97M-V": 9.0}}, {"celsius": 400, "log10_per_second": {"r²SCAN+rVV10": 8.4, "CCSD(T) on a cluster": null, "HSE06-D3(BJ)": 9.3, "rev-vdW-DF2": 8.4, "RPBE": 8.5, "ωB97M-V": 9.6}}]}]}, "notes": ["Where two minima follow each other on the path, the saddle between them wasn't located. They can differ in conformation or in bonding.", "CCSD(T) on a cluster gave no energy for the surface before the step, saddle 2, the path's end and the surface after the step. Its T₁ diagnostic of 0.027 is too large for one reference to be trusted."], "states": {"about": "All of these are r²SCAN+rVV10's, unless a key names another method. An atom's number is its place in the cell, and a bonded neighbour is any atom within about 1.3 times the sum of the covalent radii, which at a saddle can be a mere contact. Energies count from the surface before the step, with any arriving gas far away. An imaginary wavenumber is from DFT's curvature along a direction that the optimiser's model gave, so its size is a lower limit. Stiff vibrations are the harmonic ones above 1300 cm⁻¹, of the atoms around the reacting bonds alone. Atoms' moments are Hirshfeld's. A slab's gap and edges are those of the whole thin slab at its k-points, surface states and underside included, so they aren't the material's own. Where a molecule has no bound empty level, its LUMO is a state of its box. The dipole is the whole cell's, and is positive where its positive end is on top.", "in_order": [{"state": "the surface before the step", "is": "a minimum", "lengths_Å": {"Ru112–C113": 2.08, "Ru112–C114": 2.08, "Ru112–C115": 2.08, "Ru112–C116": 2.11, "Ru112–C117": 2.13}, "bonded_neighbours_Å": {"Ru112": "O98 2.06, O104 2.29, C113 2.08, C115 2.08, C114 2.08, C116 2.11, C117 2.13", "C113": "H118 1.08, C117 1.44, C114 1.44, Ru112 2.08", "C114": "H119 1.08, C115 1.43, C113 1.44, Ru112 2.08", "C115": "H120 1.08, C114 1.43, C116 1.45, Ru112 2.08", "C116": "H121 1.08, C117 1.42, C115 1.45, Ru112 2.11", "C117": "H122 1.08, C116 1.42, C113 1.44, Ru112 2.13"}, "bader_charges_e": {"Ru112": 0.86, "C113": -0.08, "C114": -0.09, "C115": -0.09, "C116": -0.1, "C117": -0.1}, "gap_eV": {"r²SCAN+rVV10": 2.28, "HSE06-D3(BJ)": 3.66}, "band_edges_from_the_vacuum_eV": {"r²SCAN+rVV10": {"highest_filled": -4.69, "lowest_empty": -2.41}, "HSE06-D3(BJ)": {"highest_filled": -5.5, "lowest_empty": -1.84}}, "dipole_e_Å": 0.3}, {"state": "the arriving gas", "is": "a molecule of N₂H₄", "lengths_Å": {"N123–H125": 1.02}, "stiff_vibrations_per_cm": [1304, 1337, 1673, 1687, 3441, 3454, 3547, 3553], "bonded_neighbours_Å": {"N123": "H126 1.01, H125 1.02, N124 1.43", "H125": "N123 1.02"}, "bader_charges_e": {"N123": -0.69, "H125": 0.33}, "homo_lumo_gap_eV": {"r²SCAN+rVV10": 5.77, "HSE06-D3(BJ)": 6.32}}, {"state": "the adsorbed complex", "is": "a minimum off the path, the lowest that was found with the gas whole, which may lie at another site", "energy_eV": -1.6, "lengths_Å": {"N123–H125": 1.02, "N123–Ru112": 2.2, "N124–H109": 1.72}, "bonded_neighbours_Å": {"H109": "O105 1.00", "Ru112": "O98 2.01, C113 2.10, C115 2.10, C117 2.13, C114 2.13, C116 2.13, N123 2.20", "N123": "H126 1.01, H125 1.02, N124 1.44, Ru112 2.20", "N124": "H128 1.02, H127 1.02, N123 1.44", "H125": "N123 1.02"}, "bader_charges_e": {"H109": 0.64, "Ru112": 0.81, "N123": -0.72, "N124": -0.74, "H125": 0.39, "sum over the atoms from the gas": 0.16}, "gap_eV": {"r²SCAN+rVV10": 2.38, "HSE06-D3(BJ)": 3.71}, "dipole_e_Å": 0.77, "other_bonds_since_the_reactants": "O104–Ru112 parted"}, {"state": "the path's start", "is": "a minimum", "energy_eV": -1.26, "lengths_Å": {"H125–C114": 3.91, "Ru112–N123": 2.14, "N123–H125": 1.02, "Ru112–C113": 2.09, "Ru112–C114": 2.14, "Ru112–C115": 2.11, "Ru112–C116": 2.13, "Ru112–C117": 2.13}, "other_bonds_since_the_reactants": "O104–Ru112 parted"}, {"state": "saddle 1", "is": "a saddle", "energy_eV": -0.31, "lengths_Å": {"H125–C114": 2.83, "Ru112–N123": 1.96, "N123–H125": 1.47, "Ru112–C113": 2.15, "Ru112–C114": 2.15, "Ru112–C115": 2.13, "Ru112–C116": 2.17, "Ru112–C117": 2.2}, "angles_deg": {"N123–H125–C114": 100, "Ru112–C114–H125": 36, "H125–N123–Ru112": 56, "C113–Ru112–N123": 133, "C114–Ru112–N123": 112, "C115–Ru112–N123": 119, "C116–Ru112–N123": 151, "C117–Ru112–N123": 170}, "imaginary_wavenumber_per_cm": 1014, "bonded_neighbours_Å": {"Ru112": "H125 1.66, N123 1.96, O98 2.10, C115 2.13, C113 2.15, C114 2.15, C116 2.17, C117 2.20", "C113": "H118 1.08, C117 1.42, C114 1.44, Ru112 2.15", "C114": "H119 1.08, C115 1.42, C113 1.44, Ru112 2.15", "C115": "H120 1.08, C114 1.42, C116 1.44, Ru112 2.13", "C116": "H121 1.08, C117 1.42, C115 1.44, Ru112 2.17", "C117": "H122 1.08, C116 1.42, C113 1.42, Ru112 2.20", "N123": "H126 1.02, N124 1.37, Ru112 1.96", "H125": "Ru112 1.66"}, "bader_charges_e": {"Ru112": 0.86, "C113": -0.09, "C114": -0.11, "C115": -0.1, "C116": -0.13, "C117": -0.1, "N123": -0.6, "H125": 0.07}, "gap_eV": {"r²SCAN+rVV10": 2.01, "HSE06-D3(BJ)": 3.12}, "dipole_e_Å": 0.45, "other_bonds_since_the_reactants": "O104–Ru112 parted"}, {"state": "intermediate 1", "is": "a minimum", "energy_eV": -0.95, "lengths_Å": {"H125–C114": 2.58, "Ru112–N123": 1.86, "N123–H125": 2.55, "Ru112–C113": 2.26, "Ru112–C114": 2.18, "Ru112–C115": 2.15, "Ru112–C116": 2.2, "Ru112–C117": 2.28}, "other_bonds_since_the_reactants": "Ru112–H125 formed, and O104–Ru112 parted"}, {"state": "intermediate 2", "is": "a minimum", "energy_eV": -0.95, "lengths_Å": {"H125–C114": 2.28, "Ru112–N123": 1.86, "N123–H125": 2.56, "Ru112–C113": 2.28, "Ru112–C114": 2.26, "Ru112–C115": 2.18, "Ru112–C116": 2.15, "Ru112–C117": 2.2}, "bonded_neighbours_Å": {"Ru112": "H125 1.58, N123 1.86, O98 2.10, C116 2.15, C115 2.18, C117 2.20, C114 2.26, C113 2.28", "C113": "H118 1.08, C114 1.41, C117 1.43, Ru112 2.28", "C114": "H119 1.08, C113 1.41, C115 1.44, Ru112 2.26", "C115": "H120 1.08, C116 1.42, C114 1.44, Ru112 2.18", "C116": "H121 1.08, C115 1.42, C117 1.44, Ru112 2.15", "C117": "H122 1.08, C113 1.43, C116 1.44, Ru112 2.20", "N123": "H126 1.02, N124 1.36, Ru112 1.86", "H125": "Ru112 1.58"}, "bader_charges_e": {"Ru112": 1.0, "C113": -0.11, "C114": -0.09, "C115": -0.11, "C116": -0.11, "C117": -0.13, "N123": -0.59, "H125": -0.1}, "gap_eV": {"r²SCAN+rVV10": 2.2, "HSE06-D3(BJ)": 3.17}, "dipole_e_Å": 0.56, "other_bonds_since_the_reactants": "Ru112–H125 formed, and O104–Ru112 parted"}, {"state": "saddle 2", "is": "a saddle", "energy_eV": -0.41, "lengths_Å": {"H125–C114": 1.15, "Ru112–N123": 1.86, "N123–H125": 3.85, "Ru112–C113": 2.18, "Ru112–C114": 2.28, "Ru112–C115": 2.09, "Ru112–C116": 2.14, "Ru112–C117": 2.16}, "angles_deg": {"N123–H125–C114": 93, "Ru112–C114–H125": 69, "H125–N123–Ru112": 18, "C113–Ru112–N123": 153, "C114–Ru112–N123": 159, "C115–Ru112–N123": 120, "C116–Ru112–N123": 103, "C117–Ru112–N123": 118}, "imaginary_wavenumber_per_cm": 126, "bonded_neighbours_Å": {"Ru112": "N123 1.86, C115 2.09, C116 2.14, C117 2.16, C113 2.18, C114 2.28, O98 2.10", "C113": "H118 1.08, C117 1.41, C114 1.50, Ru112 2.18", "C114": "H119 1.10, H125 1.15, C113 1.50, C115 1.51, Ru112 2.28", "C115": "H120 1.08, C116 1.42, C114 1.51, Ru112 2.09", "C116": "H121 1.08, C115 1.42, C117 1.43, Ru112 2.14", "C117": "H122 1.08, C113 1.41, C116 1.43, Ru112 2.16", "N123": "H126 1.02, N124 1.38, Ru112 1.86", "H125": "C114 1.15"}, "bader_charges_e": {"Ru112": 0.94, "C113": -0.15, "C114": -0.04, "C115": -0.11, "C116": -0.09, "C117": -0.07, "N123": -0.62, "H125": 0.03}, "gap_eV": {"r²SCAN+rVV10": 2.47, "HSE06-D3(BJ)": 3.48}, "dipole_e_Å": 0.46, "other_bonds_since_the_reactants": "O104–Ru112 parted"}, {"state": "the path's end", "is": "a minimum", "energy_eV": -0.44, "lengths_Å": {"H125–C114": 1.1, "Ru112–N123": 1.87, "N123–H125": 4.4, "Ru112–C113": 2.13, "Ru112–C114": 2.41, "Ru112–C115": 2.07, "Ru112–C116": 2.13, "Ru112–C117": 2.13}, "bonded_neighbours_Å": {"Ru112": "N123 1.87, C115 2.07, C113 2.13, C117 2.13, C116 2.13, C114 2.41, O98 2.08", "C113": "H118 1.08, C117 1.42, C114 1.52, Ru112 2.13", "C114": "H119 1.10, H125 1.10, C115 1.52, C113 1.52, Ru112 2.41", "C115": "H120 1.08, C116 1.43, C114 1.52, Ru112 2.07", "C116": "H121 1.08, C115 1.43, C117 1.43, Ru112 2.13", "C117": "H122 1.08, C113 1.42, C116 1.43, Ru112 2.13", "N123": "H126 1.02, N124 1.37, Ru112 1.87", "H125": "C114 1.10"}, "bader_charges_e": {"Ru112": 0.96, "C113": -0.16, "C114": -0.01, "C115": -0.11, "C116": -0.1, "C117": -0.08, "N123": -0.6, "H125": 0.05}, "gap_eV": {"r²SCAN+rVV10": 2.25, "HSE06-D3(BJ)": 3.22}, "dipole_e_Å": 0.47, "other_bonds_since_the_reactants": "O104–Ru112 parted"}, {"state": "the surface after the step", "is": "a minimum", "lengths_Å": {"Ru112–N123": 1.87}, "stiff_vibrations_per_cm": [1497, 1650, 3340, 3459, 3597], "bonded_neighbours_Å": {"Ru112": "N123 1.87, O98 1.98", "N123": "H126 1.03, N124 1.35, Ru112 1.87"}, "bader_charges_e": {"Ru112": 0.72, "N123": -0.6}, "moments_muB": {"cell": 2.0, "Ru112": 2.13, "N123": -0.13, "N124": -0.12}, "gap_eV": {"r²SCAN+rVV10": 1.26, "HSE06-D3(BJ)": 2.54}, "band_edges_from_the_vacuum_eV": {"r²SCAN+rVV10": {"highest_filled": -4.67, "lowest_empty": -3.41}, "HSE06-D3(BJ)": {"highest_filled": -5.37, "lowest_empty": -2.84}}, "dipole_e_Å": 0.11, "other_bonds_since_the_reactants": "O104–Ru112 parted"}, {"state": "the leaving gas", "is": "a molecule of C₅H₆", "lengths_Å": {"H125–C114": 1.1}, "bonded_neighbours_Å": {"C113": "H118 1.08, C117 1.35, C114 1.50", "C114": "H119 1.10, H125 1.10, C115 1.50, C113 1.50", "C115": "H120 1.08, C116 1.35, C114 1.50", "C116": "H121 1.08, C115 1.35, C117 1.46", "C117": "H122 1.08, C113 1.35, C116 1.46", "H125": "C114 1.10"}, "bader_charges_e": {"C113": -0.05, "C114": 0.02, "C115": -0.05, "C116": -0.04, "C117": -0.04, "H125": 0.03}, "homo_lumo_gap_eV": {"r²SCAN+rVV10": 4.15, "HSE06-D3(BJ)": 5.0}}]}, "structures": {"about": "Positions in Å of the reacting groups and the atoms that hold them, with the vacuum along +z. The slab is periodic in its plane, so two bonded atoms may be printed a cell apart. The minima and saddles are r²SCAN+rVV10's.", "the path's start": "O98 1.38 11.41 13.83; Ru112 1.19 10.50 15.67; C113 1.83 8.65 16.40; C114 1.14 9.32 17.45; C115 1.82 10.55 17.69; C116 2.98 10.60 16.83; C117 3.00 9.42 16.04; H118 1.55 7.70 15.95; H119 0.25 8.98 17.96; H120 1.52 11.31 18.39; H121 3.70 11.41 16.78; H122 3.72 9.15 15.28; N123 -0.87 10.80 15.22; N124 -1.89 10.45 16.17; H125 -1.01 10.29 14.34; H126 -1.00 11.78 14.99; H127 -1.56 9.61 16.63; H128 -2.74 10.20 15.67", "saddle 1": "O98 1.41 11.47 13.78; Ru112 0.90 10.50 15.56; C113 1.40 8.45 16.02; C114 0.70 9.04 17.14; C115 1.48 10.14 17.58; C116 2.68 10.21 16.78; C117 2.62 9.15 15.83; H118 1.05 7.63 15.42; H119 -0.23 8.70 17.55; H120 1.23 10.81 18.39; H121 3.47 10.94 16.87; H122 3.35 8.94 15.06; N123 -0.79 11.42 15.19; N124 -2.02 11.46 15.78; H125 -0.48 10.04 14.76; H126 -0.82 11.90 14.29; H127 -2.01 10.95 16.65; H128 -2.76 11.11 15.17", "saddle 2": "O98 1.48 11.42 13.75; Ru112 0.74 10.35 15.39; C113 2.50 9.77 16.55; C114 1.99 8.52 15.90; C115 0.55 8.49 16.33; C116 0.32 9.49 17.30; C117 1.50 10.29 17.41; H118 3.50 10.15 16.43; H119 2.60 7.61 15.96; H120 -0.15 7.72 16.02; H121 -0.60 9.66 17.84; H122 1.62 11.17 18.02; N123 -0.77 11.39 15.07; N124 -1.92 11.60 15.79; H125 1.97 8.70 14.77; H126 -0.60 12.18 14.45; H127 -2.44 10.74 15.89; H128 -2.49 12.34 15.38", "the path's end": "O98 1.45 11.43 13.75; Ru112 0.65 10.40 15.37; C113 2.27 9.92 16.68; C114 2.03 8.55 16.06; C115 0.51 8.49 16.13; C116 0.06 9.38 17.15; C117 1.13 10.28 17.45; H118 3.24 10.39 16.74; H119 2.54 7.74 16.60; H120 -0.07 7.69 15.69; H121 -0.94 9.44 17.55; H122 1.06 11.13 18.11; N123 -0.91 11.37 15.01; N124 -2.06 11.51 15.74; H125 2.40 8.47 15.03; H126 -0.72 12.25 14.52; H127 -2.62 10.67 15.69; H128 -2.59 12.33 15.46"}, "notes_on_the_results": {"doubts": ["The total spin changes between the path's end and the products apart. The crossing between the spin states wasn't calculated, and may lie higher or slow the step.", "This path's product lies 0.7 eV above the lowest that was found in r²SCAN+rVV10, so the rise to it is this path's alone, and the step's may be far lower."]}, "run_times": ["search for the lowest product with the learned potential PET-MAD and D3(BJ), 2 runs (128 to 133 atoms): 882 to 969 s each on 16 vCPUs (AMD EPYC).", "first guesses at the step's saddles with the learned potential PET-MAD and D3(BJ), 3 runs (128 to 133 atoms): 434 to 812 s each on 16 vCPUs (AMD EPYC, Intel Xeon).", "relaxations with a learned potential, and not DFT, 3 runs (117 to 128 atoms): 41 to 44 s each on one shared H100.", "checks of the proposed structures with the learned potential PET-MAD and D3(BJ), 3 runs (128 to 133 atoms): 109 to 672 s each on 8 vCPUs (AMD EPYC).", "r²SCAN+rVV10 relaxation in our DFT code, with the learned potential PET-MAD choosing the steps, 26 runs (112 to 128 atoms): 32 to 1,515 s each on 16 vCPUs (AMD EPYC, Intel Xeon).", "r²SCAN+rVV10 single point in our DFT code, with a search for lower electronic states, 30 runs (112 to 128 atoms): 43 to 956 s each on 16 vCPUs (AMD EPYC, Intel Xeon).", "r²SCAN+rVV10 relaxation of a molecule in our DFT code, with the learned potential PET-MAD choosing the steps, 4 runs (6 to 21 atoms): 19 to 35 s each on 8 vCPUs (AMD EPYC, Intel Xeon).", "r²SCAN+rVV10 single point of a molecule in our DFT code, with a search for lower electronic states, 4 runs (6 to 21 atoms): 15 to 69 s each on 8 vCPUs (AMD EPYC, Intel Xeon).", "search for the step's paths with the learned potential PET-MAD and D3(BJ) (128 atoms): 12,393 s on 16 vCPUs (AMD EPYC).", "searches for saddles and their ends with a learned potential, and not DFT, 3 runs (128 atoms): 31 to 672 s each on one shared H100.", "turning groups about their bonds, with no energies: 2 s on 4 vCPUs (AMD EPYC).", "r²SCAN+rVV10 search for saddles and their ends in our DFT code, with the learned potential PET-MAD choosing the steps (128 atoms): 7,672 s on 16 vCPUs (AMD EPYC).", "rev-vdW-DF2 single point in our DFT code, with a search for lower electronic states, 3 runs (117 to 128 atoms): 58 to 215 s each on 16 vCPUs (AMD EPYC, Intel Xeon).", "RPBE single point in our DFT code, with a search for lower electronic states, 3 runs (117 to 128 atoms): 40 to 119 s each on 16 vCPUs (AMD EPYC, Intel Xeon).", "HSE06-D3(BJ) single point in our DFT code, with a search for lower electronic states (117 atoms): 30 s on one H100.", "ωB97M-V single point in our DFT code, with a search for lower electronic states (117 atoms): 90 s on one H100.", "rev-vdW-DF2 single point of a molecule in our DFT code, with a search for lower electronic states, 2 runs (6 to 11 atoms): 17 to 36 s each on 8 vCPUs (AMD EPYC, Intel Xeon).", "RPBE single point of a molecule in our DFT code, with a search for lower electronic states, 2 runs (6 to 11 atoms): 12 to 15 s each on 8 vCPUs (AMD EPYC).", "HSE06-D3(BJ) single point of a molecule in our DFT code, with a search for lower electronic states, 2 runs (6 to 11 atoms): 21 to 41 s each on 8 vCPUs (AMD EPYC, Intel Xeon).", "ωB97M-V single point of a molecule in our DFT code, with a search for lower electronic states, 2 runs (6 to 11 atoms): 62 to 104 s each on 8 vCPUs (AMD EPYC).", "HSE06-D3(BJ) single point in our DFT code, with a search for lower electronic states, 2 runs (122 to 128 atoms): 19 to 20 s each on one H200.", "ωB97M-V single point in our DFT code, with a search for lower electronic states, 2 runs (122 to 128 atoms): 52 to 55 s each on one H200.", "rev-vdW-DF2 single points on 5 structures in our DFT code, with a search for lower electronic states (128 atoms): 250 s on 16 vCPUs (AMD EPYC).", "RPBE single points on 5 structures in our DFT code, with a search for lower electronic states (128 atoms): 190 s on 16 vCPUs (AMD EPYC).", "HSE06-D3(BJ) single points on 5 structures in our DFT code, with a search for lower electronic states (128 atoms): 3,218 s on 16 vCPUs (AMD EPYC 9755).", "ωB97M-V single points on 5 structures in our DFT code, with a search for lower electronic states (128 atoms): 8,503 s on 16 vCPUs (AMD EPYC).", "r²SCAN+rVV10 force constants by finite differences in our DFT code, 7 runs (117 to 128 atoms): 619 to 2,668 s each on 16 vCPUs (AMD EPYC, Intel Xeon).", "r²SCAN+rVV10 force constants by finite differences in our DFT code, 2 runs (6 to 11 atoms): 100 to 286 s each on 8 vCPUs (AMD EPYC).", "single points of a molecule or a capped cluster in HSE06-D3(BJ), ωB97M-V, r²SCAN+rVV10, in a triple-zeta basis, in our DFT code, 8 runs (6 to 25 atoms): 4 to 82 s each on 8 vCPUs (AMD EPYC, Intel Xeon).", "CCSD(T) of a molecule or a capped cluster in a triple-zeta basis, with MP2 in a quadruple-zeta one, in our DFT code, 6 runs (19 to 25 atoms): 106 to 377 s each on 32 vCPUs (AMD EPYC, Intel Xeon).", "CCSD(T) of a molecule or a capped cluster in a triple-zeta basis, with MP2 in a quadruple-zeta one, in our DFT code, 2 runs (6 to 11 atoms): 6 to 50 s each on 8 vCPUs (AMD EPYC, Intel Xeon)."]}